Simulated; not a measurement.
{"formula": "Ca2Zn3InAl4", "space_group": "P-4m2", "property": "plasma frequency and Fermi velocity", "method": {"name": "r²SCAN", "program": "The DFT code and BoltzTraP2 26.3.1", "known_error": "In our tests on 28 metals, its plasma frequencies missed the measured ones by 13% in the median and were mostly too high, most of all in the magnets Fe and FeSn, at 1.7 and 2.6 times the measured."}, "notes": ["BoltzTraP2 interpolated the bands from 270 irreducible k-points. The sums over the Fermi surface are at 300 K, without spin–orbit coupling. The plasma frequency is Drude's, unscreened. All electrons are taken to have one mean free path λ, which isn't calculated. Correlations that make electrons heavier are left out."], "values": {"plasma_frequency_eV": 5.01, "rms_fermi_velocity_1e5_m_per_s": 8.51, "resistivity_times_mean_free_path_1e-16_ohm_m2": 18.1, "lowest_plasma_frequency_eV": 3.17, "highest_plasma_frequency_eV": 5.72, "resistivity_times_mean_free_path_along_best_axis_1e-16_ohm_m2": 14.4, "resistivity_times_mean_free_path_along_worst_axis_1e-16_ohm_m2": 37.1}, "structure": {"cell": {"a": 4.2, "c": 11.469}, "sites": [["Ca", "2g", 0, 0.5, 0.2615], ["Zn", "1a", 0, 0, 0], ["Zn", "2g", 0, 0.5, 0.6346], ["In", "1b", 0.5, 0.5, 0], ["Al", "1c", 0.5, 0.5, 0.5], ["Al", "1d", 0, 0, 0.5], ["Al", "2g", 0, 0.5, 0.8508]], "relaxed_in": "r²SCAN", "starting_structure": "a calculated one from the Alexandria database"}, "ground_state": {"method": "r²SCAN", "program": "dft", "energy_above_hull_meV_per_atom": 46, "magnetic_order": "none"}, "notes_on_the_results": {"notes": ["The plasma frequency is 5.72 eV in the ab plane and 3.17 along c, with a root mean square of 5.01. On their own k-mesh, these sums have 0.27 states per eV and atom at the Fermi level.", "The resistivity times λ is 14.4 × 10⁻¹⁶ Ω m² in the ab plane and 37.1 along c, with a harmonic mean of 18.1."]}, "run_times": {"this_property": ["r²SCAN single point with band energies (10 atoms, 256 k-points, bands at 50 k-points): 24 s on 4 vCPUs (AMD EPYC).", "r²SCAN single point with band energies, 4 runs (10 atoms, 256 k-points): from 13 s (bands at 270 k-points) to 19 s (bands at 320 k-points) on 16 vCPUs (AMD EPYC), summing to 63 s.", "BoltzTraP2, band interpolation and Boltzmann transport, 3 runs (10 atoms, 6 bands): from 8 s (50 irreducible k-points) to 17 s (270 irreducible k-points) on 4 vCPUs (Intel Xeon), summing to 34 s.", "Together these used 21 vCPU-minutes."]}}